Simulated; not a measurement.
{"formula": "Hg4Te3Se", "space_group": "Pmn2_1", "property": "electric field gradients and quadrupole couplings", "method": {"name": "r²SCAN+rVV10", "program": "dft", "known_error": "These runs use's own PAW data, which differ from the ground state's."}, "notes": ["The gradients are for atoms at rest. Vzz is the tensor's principal value of largest size. A coupling is the size of eQVzz/h, for the isotope's tabulated quadrupole moment Q (Stone, IAEA, INDC(NDS)-0833, 2021). A site's number counts its element's sites in the structure's order.", "Spin–orbit coupling is left out, which can move the gradients at and beside Hg and Te. In our tests it moved some heavy elements' by next to nothing, and Bi's in Bi₂Se₃ by over half."], "caution": "Some of these results are doubtful; see the notes after them.", "structure": {"cell": {"a": 9.084, "b": 7.853, "c": 7.461}, "sites": [["Hg", "2a", 0, 0.1489, 0], ["Hg", "2a", 0, 0.8268, 0.4817], ["Hg", "4b", 0.2422, 0.6688, 0.006], ["Te", "2a", 0, 0.1616, 0.6225], ["Te", "4b", 0.2481, 0.3293, 0.1262], ["Se", "2a", 0, 0.8292, 0.1235]], "relaxed_in": "r²SCAN+rVV10", "starting_structure": "a calculated one from the Alexandria database"}, "values": {"sites": {"Hg1": {"Vzz_1e21_V_per_m2": 1.97, "asymmetry": 0.33, "Vzz_axis": "along a", "isotope": "201Hg", "quadrupole_coupling_size_MHz": 18.4, "highest_NQR_line_MHz": 9.38}, "Hg2": {"Vzz_1e21_V_per_m2": 2.86, "asymmetry": 0.37, "Vzz_axis": "towards a neighbouring Te", "isotope": "201Hg", "quadrupole_coupling_size_MHz": 26.8, "highest_NQR_line_MHz": 13.7}, "Hg3": {"Vzz_1e21_V_per_m2": 2.24, "asymmetry": 0.5, "Vzz_axis": "at 80° to its shortest bond (to Se)", "isotope": "201Hg", "quadrupole_coupling_size_MHz": 20.9, "highest_NQR_line_MHz": 10.9}, "Te1": {"Vzz_1e21_V_per_m2": -3.59, "asymmetry": 0.11}, "Te2": {"Vzz_1e21_V_per_m2": -2.69, "asymmetry": 0.36}, "Se": {"Vzz_1e21_V_per_m2": 1.12, "asymmetry": 0.88}}}, "ground_state": {"method": "r²SCAN+rVV10", "program": "dft", "energy_above_hull_meV_per_atom": 16, "magnetic_order": "none"}, "notes_on_the_results": {"notes": ["At Te1, Te2 and Se, a coarser mesh of k-points may change the gradient by up to a quarter, or by 0.04 × 10²¹ V/m² where it is small.", "We haven't compared a gradient at Hg1, Hg2 and Hg3 with measurement, so the known error doesn't cover it.", "Where the asymmetry is near 1, Vzz's sign and axis say little.", "The remaining notes are on the crystal's structure and ground state.", "The ground state's bands, in r²SCAN+rVV10, touch or overlap only slightly, and that functional can close a real gap."]}, "run_times": {"this_property": ["r²SCAN+rVV10 single point with electric field gradients (16 atoms, 360 k-points): 3.1 min on 4 vCPUs (Intel Xeon).", "r²SCAN+rVV10 single point with electric field gradients on a coarser k-mesh as a check (16 atoms, 160 k-points): 3.3 min on 4 vCPUs (Intel Xeon).", "Together these used 26 vCPU-minutes."]}}